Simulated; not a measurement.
{"series": "Cl on Sb's site in different crystals", "what_changes": "the host, in order of its band gap", "about": "These values are gathered from the members' own records, and the series may have further members that aren't given here. A pair of members is compared in the methods that have both. The methods disagree on it if two put it in opposite orders, each by more than any stated margin, and it's otherwise too close to tell if one is within that margin. Signs are counted likewise. A percentage is null where the mean size is within the margin. Agreement between methods doesn't show that they're right.", "quantities": [{"quantity": "the donor level, at which it stops being positive, in eV below the conduction-band bottom", "methods_and_checks": ["Each member is one guest atom in a supercell at one k-point, corrected for the cell's size, and usually by a larger cell in r²SCAN, which in narrow gaps has four. With VASP its structures were searched for in PBEsol and relaxed in r²SCAN, with rVV10 where that is named. The hybrids HSE06 and DD-RSH-CAM, in our DFT code, start mainly from those and from each other's, and r²SCAN's levels are set against HSE06's band edges, so the three aren't independent. Spin–orbit coupling is left out. Where an element has several sites, members may be on different ones. A value that isn't settled is left out, and the members' own records have further doubts. On 104 measured levels r²SCAN was 14% of the gap off on average, which passed our mark. It missed on 3d metals on a site and in Ge. On 105 measured levels HSE06 was 13% of the gap off on average, which passed our mark. It missed on 3d metals on a site, on interstitials and in Ge. On 98 measured levels DD-RSH-CAM was 16% of the gap off on average, which passed our mark. It missed on 3d metals on a site, on interstitials, in Ge, on single acceptors, on interstitial hydrogen and on 3d metals. The tests of the method as it's run here weren't blind: the calculation, and our rules for which values count, were refined after results on those cases had been seen, though nothing was fitted to them. In earlier blind tests against measurement, all three passed our mark on hydrogen and missed it on single donors, and r²SCAN passed it on 3d metals and missed it on single acceptors. A level in the gap is never negative, so the tally of signs says nothing here."], "members": [{"member": "InSb (F-43m)", "note": "A hydrogen-like model gives it in r²SCAN+rVV10 and HSE06. It isn't settled in DD-RSH-CAM.", "r²SCAN+rVV10": 0.0, "HSE06": 0.0}, {"member": "GaSb (F-43m)", "note": "It is (+2/0) in HSE06 and DD-RSH-CAM. It isn't settled in r²SCAN+rVV10.", "HSE06": 0.38, "DD-RSH-CAM": 0.62}, {"member": "GaAlSb2 (P-4m2)", "note": "It is (+2/0) in each method.", "r²SCAN+rVV10": 0.46, "HSE06": 0.42, "DD-RSH-CAM": 0.57}, {"member": "Al2SbAs (P-4m2)", "note": "It is (+2/0) in each method.", "r²SCAN+rVV10": 0.75, "HSE06": 0.74, "DD-RSH-CAM": 0.81}, {"member": "Al4Sb3As (P-43m)", "note": "It is (+2/0) in each method.", "r²SCAN+rVV10": 0.73, "HSE06": 0.72, "DD-RSH-CAM": 0.77}, {"member": "Al8SbAs7 (F-43m)", "r²SCAN": 0.23, "HSE06": 0.27, "DD-RSH-CAM": 0.34}, {"member": "AlSb (F-43m)", "note": "It is (+2/0) in each method.", "r²SCAN+rVV10": 1.03, "HSE06": 1.02, "DD-RSH-CAM": 1.07}], "agreement": {"margin": 0.05, "all methods": {"on_each_member's_sign": {"agree": 6, "disagree": 0, "too_close_to_tell": 1}, "on_each_pair's_order": {"agree": 17, "disagree": 0, "too_close_to_tell": 2}}, "DD-RSH-CAM against HSE06": {"on_each_member's_sign": {"agree": 6, "disagree": 0}, "on_each_pair's_order": {"agree": 13, "disagree": 0, "too_close_to_tell": 2}, "mean_difference": 0.105, "mean_absolute_difference_as_percent_of_the_mean_size": 17.7, "mean_absolute_difference_in_changes_between_members_as_percent_of_their_mean_size": 24.4}, "r²SCAN+rVV10 against HSE06": {"on_each_member's_sign": {"agree": 4, "disagree": 0, "too_close_to_tell": 1}, "on_each_pair's_order": {"agree": 9, "disagree": 0, "too_close_to_tell": 1}, "mean_difference": 0.014, "mean_absolute_difference_as_percent_of_the_mean_size": 2.4, "mean_absolute_difference_in_changes_between_members_as_percent_of_their_mean_size": 3.4}}}, {"quantity": "the acceptor level, at which it turns negative, in eV above the valence-band top", "methods_and_checks": ["Each member is one guest atom in a supercell at one k-point, corrected for the cell's size, and usually by a larger cell in r²SCAN, which in narrow gaps has four. With VASP its structures were searched for in PBEsol and relaxed in r²SCAN, with rVV10 where that is named. The hybrids HSE06 and DD-RSH-CAM, in our DFT code, start mainly from those and from each other's, and r²SCAN's levels are set against HSE06's band edges, so the three aren't independent. Spin–orbit coupling is left out. Where an element has several sites, members may be on different ones. A value that isn't settled is left out, and the members' own records have further doubts. On 104 measured levels r²SCAN was 14% of the gap off on average, which passed our mark. It missed on 3d metals on a site and in Ge. On 105 measured levels HSE06 was 13% of the gap off on average, which passed our mark. It missed on 3d metals on a site, on interstitials and in Ge. On 98 measured levels DD-RSH-CAM was 16% of the gap off on average, which passed our mark. It missed on 3d metals on a site, on interstitials, in Ge, on single acceptors, on interstitial hydrogen and on 3d metals. The tests of the method as it's run here weren't blind: the calculation, and our rules for which values count, were refined after results on those cases had been seen, though nothing was fitted to them. In earlier blind tests against measurement, all three passed our mark on hydrogen and missed it on single donors, and r²SCAN passed it on 3d metals and missed it on single acceptors. A level in the gap is never negative, so the tally of signs says nothing here."], "members": [{"member": "InSb (F-43m)", "note": "None was found in r²SCAN+rVV10 and HSE06. It isn't settled in DD-RSH-CAM."}, {"member": "GaSb (F-43m)", "note": "It isn't settled in r²SCAN+rVV10.", "HSE06": 0.74, "DD-RSH-CAM": 0.71}, {"member": "GaAlSb2 (P-4m2)", "r²SCAN+rVV10": 1.05, "HSE06": 1.07, "DD-RSH-CAM": 1.12}, {"member": "Al2SbAs (P-4m2)", "note": "None is counted, though there may be one, in each method."}, {"member": "Al4Sb3As (P-43m)", "note": "None was found in each method."}, {"member": "Al8SbAs7 (F-43m)", "note": "None is counted, though there may be one, in each method."}, {"member": "AlSb (F-43m)", "note": "It is (0/−2) in each method.", "r²SCAN+rVV10": 1.56, "HSE06": 1.52, "DD-RSH-CAM": 1.52}], "agreement": {"margin": 0.05, "all methods": {"on_each_member's_sign": {"agree": 3, "disagree": 0}, "on_each_pair's_order": {"agree": 3, "disagree": 0}}, "DD-RSH-CAM against HSE06": {"on_each_member's_sign": {"agree": 3, "disagree": 0}, "on_each_pair's_order": {"agree": 3, "disagree": 0}, "mean_difference": 0.00667, "mean_absolute_difference_as_percent_of_the_mean_size": 2.4, "mean_absolute_difference_in_changes_between_members_as_percent_of_their_mean_size": 10.3}, "r²SCAN+rVV10 against HSE06": {"on_each_member's_sign": {"agree": 2, "disagree": 0}, "on_each_pair's_order": {"agree": 1, "disagree": 0}, "mean_difference": 0.01, "mean_absolute_difference_as_percent_of_the_mean_size": 2.3, "mean_absolute_difference_in_changes_between_members_as_percent_of_their_mean_size": 13.3}}}, {"quantity": "formation energy from the elements at 0 K, with the Fermi level in mid-gap, in eV", "methods_and_checks": ["The guest comes from its element at 0 K, and any atom that it replaces returns to its own, so no compound limits their chemical potentials. The Fermi level is in the middle of HSE06's gap, and each method has its own lowest charge there. The elements have r²SCAN's structures and magnetic orders in each method, but for weak moments and moves worth under 0.05 eV, and any change that r²SCAN found in a larger supercell is added in each. Unless it's noted otherwise, the r²SCAN and rev-vdW-DF2 values are VASP's, shifted by our DFT code's difference from it on single points in r²SCAN. The HSE06 value comes from the same code and supercells as its levels, with no dispersion forces. The rev-vdW-DF2 value comes from single points in VASP on r²SCAN's structures and spins, at each charge within 0.5 eV of the lowest in r²SCAN. HSE06's and rev-vdW-DF2's formation energies haven't been checked against measurements."], "members": [{"member": "InSb (F-43m)", "r²SCAN+rVV10": -0.54, "HSE06": -0.25, "rev-vdW-DF2": -0.65}, {"member": "GaSb (F-43m)", "HSE06": 0.98}, {"member": "GaAlSb2 (P-4m2)", "note": "The charge in mid-gap is +2 in r²SCAN+rVV10, +2 in HSE06, 0 in rev-vdW-DF2.", "r²SCAN+rVV10": 0.34, "HSE06": 0.64, "rev-vdW-DF2": 0.06}, {"member": "Al2SbAs (P-4m2)", "r²SCAN+rVV10": -0.03, "HSE06": 0.27, "rev-vdW-DF2": -0.38}, {"member": "Al4Sb3As (P-43m)", "r²SCAN+rVV10": 0.41, "HSE06": 0.72, "rev-vdW-DF2": 0.02}, {"member": "Al8SbAs7 (F-43m)", "r²SCAN": -0.2, "HSE06": 0.04, "rev-vdW-DF2": -0.5}, {"member": "AlSb (F-43m)", "r²SCAN+rVV10": 0.74, "HSE06": 1.06, "rev-vdW-DF2": 0.31}], "agreement": {"margin": 0.1, "all methods": {"on_each_member's_sign": {"agree": 2, "disagree": 1, "too_close_to_tell": 3}, "on_each_pair's_order": {"agree": 14, "disagree": 0, "too_close_to_tell": 1}}, "rev-vdW-DF2 against HSE06": {"on_each_member's_sign": {"agree": 2, "disagree": 1, "too_close_to_tell": 3}, "on_each_pair's_order": {"agree": 14, "disagree": 0, "too_close_to_tell": 1}, "mean_difference": -0.603, "mean_absolute_difference_as_percent_of_the_mean_size": 121.5, "mean_absolute_difference_in_changes_between_members_as_percent_of_their_mean_size": 25.7}, "r²SCAN+rVV10 against HSE06": {"on_each_member's_sign": {"agree": 4, "disagree": 0, "too_close_to_tell": 1}, "on_each_pair's_order": {"agree": 9, "disagree": 0, "too_close_to_tell": 1}, "mean_difference": -0.304, "mean_absolute_difference_as_percent_of_the_mean_size": 51.7, "mean_absolute_difference_in_changes_between_members_as_percent_of_their_mean_size": 2.3}}}]}